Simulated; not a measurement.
{"formula": "C10H12CdN10O12", "space_group": "P-1", "property": "band gap under pressure", "method": {"name": "r²SCAN+rVV10, from cells of slightly less and more volume with the shape and atoms relaxed, at 0 K", "program": "dft", "known_error": "In our tests of r²SCAN on nine mostly stiff crystals without moments, the gap's dE/d ln V was on average 1.0 eV from the measured one and its dE/dP 7 meV per GPa, though a soft crystal's error per GPa can be many times that."}, "notes": ["Its molecules, chains or layers are only weakly bound to one another, so the modulus, and any slope per GPa, is rough.", "The remaining notes are on the crystal's structure and ground state.", "In a crystal of molecules, the gap in r²SCAN+rVV10 was typically 35 to 45% narrower than by G₀W₀ in our tests."], "structure": {"cell": {"a": 6.857, "b": 8.019, "c": 8.865, "alpha": 110.33, "beta": 100.64, "gamma": 104.48}, "sites": [["Cd", "1a", 0, 0, 0], ["C", "2i", 0.2271, 0.9386, 0.5467], ["C", "2i", 0.2312, 0.1869, 0.7624], ["C", "2i", 0.2838, 0.1345, 0.6105], ["C", "2i", 0.3407, 0.5113, 0.8114], ["C", "2i", 0.3719, 0.2764, 0.5558], ["O", "2i", 0.0648, 0.4746, 0.3564], ["O", "2i", 0.1616, 0.3202, 0.1439], ["O", "2i", 0.1939, 0.612, 0.2069], ["O", "2i", 0.2681, 0.9376, 0.1303], ["O", "2i", 0.3715, 0.6787, 0.8944], ["O", "2i", 0.4324, 0.2515, 0.4287], ["N", "2i", 0.1378, 0.4706, 0.2369], ["N", "2i", 0.1501, 0.037, 0.7923], ["N", "2i", 0.1503, 0.8876, 0.6575], ["N", "2i", 0.2622, 0.3708, 0.8604], ["N", "2i", 0.3873, 0.4552, 0.6602], ["H", "2i", 0.0849, 0.753, 0.6487], ["H", "2i", 0.2318, 0.8358, 0.431], ["H", "2i", 0.2266, 0.4057, 0.9718], ["H", "2i", 0.3344, 0.8542, 0.0678], ["H", "2i", 0.368, 0.0404, 0.2331], ["H", "2i", 0.45, 0.5642, 0.6277]], "relaxed_in": "r²SCAN+rVV10", "starting_structure": "a measured one from the Crystallography Open Database"}, "values": {"gap_slope_with_pressure_meV_per_GPa": null, "gap_slope_with_log_volume_eV": null, "least_direct_gap_slope_with_log_volume_eV": 1.24, "hydrostatic_bulk_modulus_GPa": 18.4}, "ground_state": {"method": "r²SCAN+rVV10", "program": "dft", "energy_above_hull_meV_per_atom": 288, "band_gap_eV": 3.68, "magnetic_order": "none"}, "notes_on_the_results": {"notes": ["With 2% less and more volume (steps of 0.02 in ln V), and the shape and atoms relaxed, the pressure changes by +0.42 and −0.32 GPa, which is a bulk modulus of 18.4 GPa. Each 1% of volume changes a by 1.12%, b by 0.08% and c by −0.10%, and the angles too.", "The r²SCAN+rVV10 gap changes by −23 meV when squeezed and by +5 meV when stretched. Those make no single slope, as the bottom of the conduction bands moves to another k-point when stretched. The squeezed side alone gives a dE/d ln V of 1.16 eV and the stretched side 0.23, and neither counts as a result.", "The least direct gap changes by −23 meV when squeezed and by +27 meV when stretched, so its dE/d ln V is 1.24 eV and its dE/dP is −67.4 meV per GPa.", "The remaining notes are on the crystal's structure and ground state.", "Its volume ends 6% smaller than in the measured structure from which it began. The calculation leaves out thermal and zero-point expansion."]}, "run_times": {"this_property": ["r²SCAN+rVV10 relaxation in a fixed cell, 11 runs (45 atoms, 96 k-points): from 31 s (1 step) to 2.5 min (8 steps) on 16 vCPUs (Intel Xeon), summing to 14 min.", "r²SCAN+rVV10 single point with band energies, 3 runs (45 atoms, 36 k-points): from 18 s (bands at 54 k-points) to 19 s (bands at 53 k-points) on 16 vCPUs (Intel Xeon), summing to 55 s.", "Together these used 3.9 vCPU-hours."]}}